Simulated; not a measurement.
{"formula": "BaSi6ON8", "space_group": "Imm2", "property": "effective masses", "method": {"name": "r²SCAN without spin–orbit coupling or phonons, as the bare bands' conductivity masses, averaged over each edge's carriers at 300 K", "program": "The DFT code and BoltzTraP2 26.3.1", "known_error": "In our tests against HSE06 with spin–orbit coupling, r²SCAN's mean masses were 8% off for the electrons of 12 semiconductors and 13% off for the holes of nine, which were mostly too light."}, "notes": ["A carrier's mass is the harmonic mean over directions.", "The distance to the next band is the least at one k-point, among the states within 0.1 eV of the edge.", "Coordinates of k are in the reciprocal axes of the conventional cell.", "The remaining notes are on the crystal's structure and ground state.", "The gap in r²SCAN is typically 20 to 30% too narrow, by our tests."], "values": {"electron_mass_mₑ": 1.0, "electron_masses_by_direction_mₑ": {"along b": 0.79, "along c": 1.0, "along a": 1.4}, "electron_density_of_states_mass_mₑ": 1.9, "effective_density_of_conduction_states_at_300_K_per_cm3": 6.7e+19, "conduction_bottom_at": "zone-boundary point k = (0.5, 0, 0.5)", "distance_to_the_next_conduction_band_eV": 0.61, "hole_mass_mₑ": 2.5, "hole_masses_by_direction_mₑ": {"along b": 1.5, "along a": 2.4, "along c": 9.0}, "hole_density_of_states_mass_mₑ": 3.0, "effective_density_of_valence_states_at_300_K_per_cm3": 1.3e+20, "valence_top_at": "zone-boundary point k = (0, 1, 0)", "distance_to_the_next_valence_band_eV": 0.31}, "structure": {"cell": {"a": 8.121, "b": 9.716, "c": 4.841}, "sites": [["Ba", "2a", 0, 0, 0], ["Si", "4d", 0, 0.3389, 0.4616], ["Si", "8e", 0.1959, 0.3406, 0.9653], ["O", "2b", 0, 0.5, 0.3791], ["N", "4c", 0.2281, 0, 0.4358], ["N", "4d", 0, 0.3121, 0.8112], ["N", "8e", 0.1747, 0.2776, 0.3038]], "relaxed_in": "r²SCAN", "starting_structure": "a calculated one from the Materials Project"}, "ground_state": {"method": "r²SCAN", "program": "dft", "energy_above_hull_meV_per_atom": 0, "magnetic_order": "none"}, "run_times": {"this_property": ["r²SCAN single point with band energies (16 atoms, 45 k-points, bands at 54 k-points): 27 s on 4 vCPUs (Intel Xeon).", "r²SCAN single point with band energies, 4 runs (16 atoms, 45 k-points): from 14 s (bands at 293 k-points) to 16 s (bands at 320 k-points) on 16 vCPUs (AMD EPYC), summing to 59 s.", "BoltzTraP2, band interpolation and Boltzmann transport (16 atoms, 4 bands, 564 irreducible k-points): 5 s on 4 vCPUs (Intel Xeon).", "Together these used 18 vCPU-minutes."]}}